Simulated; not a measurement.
{"formula": "MnGeAs2", "space_group": "I-42d", "property": "relaxed structure and ground state", "method": {"name": "B3LYP", "program": "dft", "in_general": "The crystal is relaxed with density functional theory in a plane-wave PAW code, using B3LYP, a hybrid functional that was fitted to molecules, with a fifth of exact exchange, with spin. DFT starts from a learned potential's guess (PET-MAD or PET-OMat) where that lies near the starting structure, and from the starting structure too where the guess goes far. A few collinear magnetic orders are tried wherever a moment survives, and the relaxation keeps the starting symmetry unless such an order lowers it. All this is at 0 K, for perfectly ordered crystals, without zero-point energy, spin–orbit coupling, a Hubbard U or long-range dispersion forces. Here r²SCAN relaxes each crystal first and searches its magnetic orders. B3LYP then relaxes it again on a coarser k-mesh, and its energy is corrected to the usual mesh by the change that r²SCAN shows between the two. In HSE06, where we tested it, that leaves an error of about 2 meV per atom in an insulator, and up to 20 in a metal. Where both functionals give a crystal no moments and a gap of over 0.15 eV, and r²SCAN shows that the coarser mesh displaces its structure, that is corrected in the same way."}, "structure": {"cell": {"a": 5.933, "c": 11.341}, "sites": [["Mn", "4a", 0, 0, 0], ["Ge", "4b", 0, 0, 0.5], ["As", "8d", 0.2651, 0.25, 0.125]], "relaxed_in": "B3LYP", "starting_structure": "a calculated one from the Alexandria database", "before_relaxation": {"space_group": "I-42d", "cell": {"a": 5.791, "c": 11.388}, "sites": [["Mn", "4a", 0, 0, 0], ["Ge", "4b", 0, 0, 0.5], ["As", "8d", 0.2445, 0.25, 0.125]]}}, "values": {"volume_Å3_per_atom": 24.95, "density_g_per_cm3": 4.62, "formation_energy_eV_per_atom": -0.255, "band_gap_eV": 1.79, "least_direct_gap_eV": 1.79, "magnetic_order": "antiferromagnetic", "net_spin_moment_μB_per_formula_unit": 0.0, "largest_atomic_spin_moment_μB": 4.27}, "notes_on_the_results": {"notes": ["Relaxed MnGeAs₂: space group I-42d, 8 atoms in the primitive cell, 24.95 Å³ per atom, 4.62 g/cm³", "Neighbours: Mn has 4 As at 2.59 Å [MnAs₄ tetrahedron]. Ge has 4 As at 2.48 Å [GeAs₄ tetrahedron]. As has 2 Ge at 2.48 Å and 2 Mn at 2.59 Å.", "Formation energy: −0.255 eV per atom, from antiferromagnetic δ-Mn (space group Im-3m, not its usual form), Ge (space group Fd-3m) and grey As (space group R-3m).", "Magnetism: antiferromagnetic, with no net moment. Spins are opposed in all of the Mn–Mn pairs at 4.10 Å and in none at 5.93 Å. The spins form alternating (001) layers, 2.8 Å apart. The moments within atomic spheres, whose radii are about 0.4 of each atom's shortest bond and so grow with it, are Mn ±4.27 μB. r²SCAN searched the magnetic orders from six collinear starts, and its best with opposed spins was then relaxed in B3LYP, as were parallel spins. In B3LYP it lies 89 meV per Mn below them. On B3LYP's own k-mesh, which can miss the band edges, the parallel state's gap is 0.59 eV, against this one's 1.79. In r²SCAN itself, the best order with opposed spins lies 127 meV per Mn below parallel spins. The parallel state has little or no gap there.", "r²SCAN had relaxed the crystal to 23.45 Å³ per atom.", "Band gap (B3LYP): 1.79 eV, direct, at Γ. On this structure r²SCAN's gap is 1.14 eV, and direct."]}, "run_times": {"this_calculation": ["The learned potential PET-OMat, first guess at the structure, which DFT may not use (8 atoms): 14 s on 4 vCPUs (AMD EPYC).", "r²SCAN single point, 11 runs (8 atoms, spin-polarised): from 7 s (75 k-points) to 30 s (432 k-points) on 4 vCPUs (AMD EPYC), summing to 2.9 min.", "r²SCAN single point, 4 runs (16 atoms, spin-polarised, light settings): from 7 s (100 k-points) to 20 s (108 k-points) on 16 vCPUs (AMD EPYC), summing to 49 s.", "r²SCAN relaxation, 2 runs (8 atoms, spin-polarised, 5 steps): 6 s (75 k-points) and 10 s (200 k-points) on 16 vCPUs (AMD EPYC).", "B3LYP single point, 2 runs (8 atoms, 32 k-points, spin-polarised): 23 to 32 s each on 16 vCPUs.", "B3LYP single point, 2 runs (8 atoms, 32 k-points, spin-polarised): 46 to 97 s each on 16 vCPUs.", "B3LYP relaxation, 2 runs (8 atoms, 32 k-points, spin-polarised, 6 steps): 72 s to 1.9 min each on 16 vCPUs (AMD EPYC).", "r²SCAN single point with band energies (8 atoms, 200 k-points, bands at 62 k-points, spin-polarised): 39 s on 16 vCPUs (AMD EPYC).", "r²SCAN single point with band energies (8 atoms, 200 k-points, bands at 12 k-points, spin-polarised): 21 s on 4 vCPUs (AMD EPYC).", "B3LYP single point with band energies (8 atoms, 32 k-points, bands at 4 k-points, spin-polarised): 53 s on 16 vCPUs (Intel Xeon).", "Together these used 2.6 vCPU-hours."]}}